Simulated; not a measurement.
{"formula": "NdGa2", "space_group": "P6/mmm", "property": "surface energy and work function", "of": {"face": "(1 0 -1 0)", "termination": "Ga, with Nd at 1.23 Å beneath it as cut"}, "method": {"name": "r²SCAN on a slab", "program": "our DFT code", "known_error": "In our r²SCAN tests, work functions were 0.2 eV too low on average and up to 0.7 (37 faces of 16 crystals), and five elements' mean surface energies within 21% of measurement; compounds' are untested."}, "notes": ["The surface stress is rough: in our test on one face of a metal, it went from 0.8 to 1.9 N/m with the mesh and the thickness.", "The cut breaks 21.8 Nd–Ga (3.27 Å) and 10.9 Ga–Ga (2.45 Å) bonds per nm², for the two new faces together.", "The slab is bare and stoichiometric. A learned potential (PET-OMat) chose its cut and starting positions, from which r²SCAN relaxed it. A reconstruction may have been missed, and no other thickness was tried.", "The remaining notes are on the crystal's structure and ground state.", "Nd is calculated as trivalent, with its 4f electrons held in the core, so their moment and levels are left out. Its PAW file is pslibrary's, regenerated with an added f projector that was set by agreement with VASP."], "structure": {"cell": {"a": 4.242, "c": 4.323}, "sites": [["Nd", "1a", 0, 0, 0], ["Ga", "2d", "1/3", "2/3", 0.5]], "relaxed_in": "r²SCAN", "starting_structure": "a measured one from the Crystallography Open Database", "slab": {"atoms": 12, "thickness_A": 14.7, "surface_cell": {"a": 4.24, "b": 4.32, "gamma": 90.0}}}, "values": {"surface_energy_J_per_m2": 1.6, "work_function_eV": 4.73, "tensile_surface_stress_averaged_over_directions_N_per_m": 2.2, "outer_atoms_move_out_from_slab_middle_A": {"Ga": 0.08}}, "ground_state": {"method": "r²SCAN", "program": "our DFT code", "energy_above_hull_meV_per_atom": 0, "magnetic_order_without_4f_moments": "none"}, "notes_on_the_results": {"notes": ["Another cut of this face gives 1.46 J/m²."]}, "run_times": {"this_property": ["The learned potential PET-OMat, first guess at the structure, which DFT may not use (3 atoms): 6 s on 4 vCPUs (Intel Xeon).", "The learned potential PET-OMat, screening and relaxations of candidate slabs, 3 runs (at most 112 atoms): from 31 s (1 face) to 2.4 min (12 faces) on 16 vCPUs (AMD EPYC), summing to 3.5 min.", "Our DFT code, r²SCAN relaxation in a fixed cell, 4 runs (cell with vacuum): from 12 s (12 atoms, 81 k-points, 4 steps) to 44 s (18 atoms, 81 k-points, 6 steps) on 16 vCPUs (AMD EPYC), summing to 1.8 min.", "Our DFT code, r²SCAN single point, 3 runs (cell with vacuum): from 20 s (12 atoms, 169 k-points) to 35 s (24 atoms, 91 k-points) on 16 vCPUs (AMD EPYC), summing to 83 s.", "Our DFT code, r²SCAN single point, 5 runs: from 12 s (3 atoms, 2,535 k-points) to 78 s (3 atoms, 4,056 k-points) on 4 vCPUs (AMD EPYC), summing to 3.8 min.", "Together these used 2.0 vCPU-hours.", "These runs were for 4 cuts of its faces together."]}}